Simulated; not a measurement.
{"material": "amorphous In₅₂Sn₂₈Zn₂₀ oxide", "family": "amorphous oxide semiconductors", "design": {"base": "In", "second": "Sn", "second_percent": 28, "third": "Zn", "third_percent": 20, "fourth": null, "fourth_percent": 0}, "nominal_atomic_percent": {"In": 20.47, "O": 60.63, "Sn": 11.02, "Zn": 7.87}, "method": "One cell of this glass, which learned potentials quenched from the melt and DFT then relaxed. One cell's values scatter about the glass's. Springs kept the hot anions from pairing. So fast a quench leaves more disorder than a real glass has, and the composition may really crystallise or unmix. VASP then calculated the cells in r²SCAN+rVV10 at one k-point, without spin. A cell counts as relaxed if no force is over 0.15 eV/Å. A learned potential proposes how the ions follow a strain or a field, and directions in which it slides are pinned. That can leave one cell's modulus a fifth too high. The moduli are Voigt's averages, an upper bound. Neighbours are counted within 1.32 times the cation's usual distance to its three nearest anions, and their means are over the cations. The mean bond length averages each kind of bond's median. The formation energy is from the elements' crystals and molecules, whose runs had their own cutoff and k-meshes, with no correction. The electrons' responses are plain r²SCAN's. The spectrum is of independent electrons on a finer mesh, with the empty bands raised by HSE06's shift. Tauc's line is fitted where α is 30,000 to 200,000 per cm, and no gap is given where it ends well below the cells' lowest transitions. The index is at 633 nm, from ε∞ in a finite field, with that spectrum's dispersion.", "check_against_measurements": {"summary": "Against measurements on dense films and bulk glasses of oxides and oxynitrides, this method's mean error, and its root-mean-square error in a change, were: density 1% low and 5% (45 cases); Young's modulus 18% low and 21% (29 cases); index 1% high and 3% (34 cases); dielectric constant κ 3% low and 37% (76 cases); Tauc gap 13% low and 23% (31 cases, and 1 with no value). Over amorphous materials of all sorts, they were 1% high and 2% for 50 bond lengths, and 1% high and 13% for 53 coordination numbers. No formation energy or thermal conductivity was compared.", "properties": {"density": {"bar": "met", "least_change_taken_as_resolved": "12%"}, "Young's modulus": {"bar": "missed, with an error in a change of 21% (23% among films), against a bar of 11% and 64% for predicting no change", "least_change_taken_as_resolved": "26%"}, "refractive index": {"bar": "missed, with an error in a change of 4.1% among films, against a bar of 3.5% and 19% for predicting no change", "least_change_taken_as_resolved": "7%"}, "dielectric constant κ": {"bar": "missed, with an error in a change of 37% (45% among films), against a bar of 15% and 90% for predicting no change", "least_change_taken_as_resolved": "57%"}, "mean bond length": {"bar": "missed, with an error in a change of 2.7% among films, against a bar of 2% and 22% for predicting no change", "least_change_taken_as_resolved": "4%"}, "mean coordination number": {"bar": "missed, with an error in a change of 13% (15% among films), against a bar of 10% and 69% for predicting no change", "least_change_taken_as_resolved": "17%"}}}, "atoms_in_the_cell": {"In": 20, "O": 60, "Sn": 11, "Zn": 8}, "density_g_per_cm3": 6.623, "youngs_modulus_gpa": 116.366, "mean_coordination": 5.462, "mean_bond_length_angstrom": 2.101, "formation_energy_ev_per_atom": -1.751, "bulk_modulus_gpa": 121.485, "shear_modulus_gpa": 43.409, "failures": [], "structure_from_the_learned_potential": {"cubic_cell_side_angstrom": 10.853, "positions_angstrom": {"In": [[5.028, 8.222, 8.344], [1.883, 4.879, 4.448], [6.769, 3.275, 6.062], [5.43, 6.382, 0.504], [9.986, 1.292, 5.408], [5.214, 3.812, 3.36], [1.362, 10.494, 7.003], [1.696, 4.562, 9.291], [9.403, 9.769, 8.668], [7.581, 4.015, 0.332], [10.751, 8.974, 1.226], [2.733, 8.767, 10.377], [2.264, 1.3, 3.667], [10.388, 6.66, 3.449], [4.694, 5.966, 5.701], [7.239, 9.217, 0.37], [4.711, 8.883, 2.771], [4.07, 0.424, 8.61], [2.406, 6.061, 1.51], [9.102, 1.173, 1.241]], "O": [[0.774, 5.009, 0.339], [4.747, 3.602, 5.655], [0.554, 6.175, 8.612], [9.414, 3.345, 5.527], [3.158, 10.082, 3.677], [0.878, 0.291, 5.056], [7.113, 1.266, 1.765], [1.074, 2.62, 10.014], [10.246, 0.716, 7.62], [5.806, 10.51, 4.512], [5.781, 6.589, 7.368], [8.671, 5.475, 3.641], [9.657, 8.433, 10.179], [7.135, 2.839, 3.997], [6.098, 4.896, 9.789], [7.823, 4.303, 7.502], [8.016, 9.156, 7.208], [8.902, 6.617, 7.501], [3.181, 0.79, 6.721], [8.379, 7.893, 4.416], [1.384, 1.862, 1.835], [6.358, 5.221, 4.755], [0.065, 6.159, 5.747], [9.735, 1.671, 3.296], [1.67, 6.826, 3.392], [8.694, 5.475, 10.037], [7.331, 1.38, 6.883], [10.806, 8.85, 3.382], [1.761, 10.015, 0.988], [6.517, 7.547, 9.851], [2.372, 8.786, 5.997], [4.324, 1.882, 2.954], [8.438, 10.828, 4.843], [2.703, 5.847, 6.192], [1.986, 2.892, 5.03], [3.862, 7.616, 1.152], [5.194, 9.891, 7.088], [2.965, 7.665, 8.534], [10.419, 0.597, 10.517], [1.248, 7.512, 0.265], [5.393, 2.039, 8.683], [9.222, 3.37, 1.42], [8.874, 9.949, 1.648], [4.546, 9.632, 9.771], [10.842, 3.665, 7.94], [1.991, 10.663, 9.104], [3.644, 1.488, 10.684], [0.176, 4.451, 3.238], [5.435, 10.131, 1.31], [7.711, 10.554, 9.705], [0.013, 8.78, 7.26], [3.229, 3.635, 8.301], [6.411, 5.157, 1.947], [3.539, 5.057, 10.698], [6.604, 7.826, 1.864], [9.761, 7.032, 1.499], [5.669, 3.003, 0.558], [8.428, 2.46, 9.857], [3.45, 4.857, 2.989], [5.219, 7.491, 4.223]], "Sn": [[1.653, 0.91, 0.058], [10.36, 6.528, 10.485], [7.02, 6.64, 3.485], [1.52, 7.271, 7.119], [6.936, 10.402, 6.168], [9.109, 3.568, 3.485], [7.319, 6.012, 8.576], [4.552, 3.494, 9.81], [9.734, 4.892, 6.858], [5.14, 1.211, 1.267], [10.219, 2.14, 9.076]], "Zn": [[0.476, 3.524, 1.521], [7.159, 1.348, 8.874], [3.226, 2.775, 6.517], [9.208, 7.989, 6.184], [8.988, 9.519, 3.549], [3.99, 10.221, 5.487], [1.713, 8.809, 4.117], [7.024, 0.912, 3.629]]}}, "structure_relaxed_by_dft": {"cubic_cell_side_angstrom": 10.843, "positions_angstrom": {"In": [[5.03, 8.221, 8.337], [1.868, 4.875, 4.456], [6.735, 3.247, 6.069], [5.428, 6.379, 0.507], [10.0, 1.291, 5.386], [5.21, 3.803, 3.354], [1.362, 10.48, 6.993], [1.695, 4.563, 9.289], [9.396, 9.764, 8.66], [7.576, 4.02, 0.33], [10.739, 8.976, 1.22], [2.748, 8.762, 10.386], [2.261, 1.294, 3.662], [10.379, 6.655, 3.441], [4.684, 5.959, 5.695], [7.239, 9.201, 0.371], [4.727, 8.892, 2.787], [4.07, 0.435, 8.59], [2.406, 6.062, 1.518], [9.086, 1.175, 1.222]], "O": [[0.77, 5.005, 0.338], [4.722, 3.591, 5.643], [0.559, 6.186, 8.614], [9.424, 3.336, 5.518], [3.155, 10.075, 3.67], [0.886, 0.264, 5.034], [7.106, 1.262, 1.76], [1.077, 2.617, 9.992], [10.247, 0.724, 7.602], [5.814, 10.464, 4.482], [5.778, 6.59, 7.354], [8.669, 5.481, 3.678], [9.641, 8.427, 10.169], [7.131, 2.832, 3.998], [6.084, 4.896, 9.768], [7.804, 4.295, 7.484], [8.008, 9.135, 7.216], [8.893, 6.61, 7.491], [3.175, 0.785, 6.705], [8.337, 7.906, 4.429], [1.389, 1.862, 1.828], [6.352, 5.207, 4.758], [0.064, 6.159, 5.739], [9.724, 1.663, 3.281], [1.67, 6.823, 3.393], [8.688, 5.468, 10.022], [7.314, 1.362, 6.872], [10.785, 8.832, 3.375], [1.768, 10.012, 0.999], [6.518, 7.545, 9.842], [2.379, 8.772, 5.997], [4.307, 1.879, 2.943], [8.447, 10.814, 4.851], [2.695, 5.833, 6.199], [1.945, 2.88, 5.023], [3.863, 7.614, 1.163], [5.193, 9.884, 7.075], [2.972, 7.655, 8.538], [10.414, 0.586, 10.5], [1.247, 7.514, 0.275], [5.393, 2.058, 8.657], [9.209, 3.376, 1.422], [8.864, 9.944, 1.644], [4.551, 9.638, 9.757], [10.816, 3.686, 7.944], [1.992, 10.651, 9.095], [3.642, 1.496, 10.669], [0.175, 4.445, 3.233], [5.427, 10.12, 1.297], [7.712, 10.553, 9.711], [0.014, 8.772, 7.258], [3.219, 3.633, 8.292], [6.411, 5.15, 1.949], [3.534, 5.05, 10.701], [6.602, 7.821, 1.875], [9.739, 7.018, 1.497], [5.672, 3.002, 0.551], [8.427, 2.46, 9.857], [3.447, 4.856, 3.002], [5.206, 7.482, 4.231]], "Sn": [[1.656, 0.91, 0.053], [10.35, 6.525, 10.475], [7.01, 6.632, 3.494], [1.525, 7.264, 7.125], [6.936, 10.371, 6.155], [9.097, 3.568, 3.483], [7.31, 6.008, 8.562], [4.544, 3.496, 9.798], [9.709, 4.887, 6.833], [5.137, 1.211, 1.259], [10.211, 2.14, 9.058]], "Zn": [[0.471, 3.518, 1.515], [7.152, 1.348, 8.865], [3.199, 2.769, 6.508], [9.22, 7.982, 6.173], [8.971, 9.513, 3.543], [3.988, 10.191, 5.481], [1.705, 8.808, 4.111], [7.035, 0.9, 3.627]]}}, "run_times": ["melt and quench on the learned potential PET-MAD-S 1.6 (with VASP's single points, to correct its pressure), 6 runs (97 to 104 atoms): 2,451 to 4,902 s each on 16 vCPUs (AMD EPYC, Intel Xeon).", "r²SCAN+rVV10 relaxation in VASP, 6 runs (97 to 104 atoms): 930 to 17,098 s each on 16 vCPUs (AMD EPYC, Intel Xeon).", "r²SCAN response to a field in VASP, 4 runs (97 to 99 atoms): 2,485 to 4,778 s each on 16 vCPUs (AMD EPYC, Intel Xeon).", "r²SCAN+rVV10 force constants in VASP, 4 runs (97 to 99 atoms): 1,659 to 6,468 s each on 16 vCPUs (AMD EPYC, Intel Xeon).", "r²SCAN+rVV10 elastic constants in VASP, 6 runs (97 to 104 atoms): 2,433 to 4,812 s each on 16 vCPUs (AMD EPYC, Intel Xeon).", "HSE06 levels in VASP, 4 runs (97 to 99 atoms): 256 to 406 s each on 16 vCPUs (AMD EPYC).", "r²SCAN optical spectrum in VASP, 4 runs (97 to 99 atoms): 1,569 to 2,420 s each on 16 vCPUs (AMD EPYC)."]}